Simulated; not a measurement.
{"formula": "Sr2AmOsO6", "space_group": "P2_1/c", "property": "magnetic ground state among collinear orders", "method": {"name": "r²SCAN", "program": "dft", "known_error": "On compounds of Ce, Yb and the actinides in our tests, it told rightly whether a magnet has a net moment or is an antiferromagnet in 29 of 41, and gave moments to 30 of 43 that have no magnetic order."}, "notes": ["The moments are spins alone, and a site's is that within a sphere whose radius is about 0.4 of its atom's shortest bond. That holds only a third to three quarters of a 4d or 5d ion's spin.", "A label such as O1 counts that element's sites, in the structure's order.", "The values with spin–orbit coupling rest on a further run, with no atom moved and the spins started along c. All the others leave it out.", "The polarisation is averaged over about 0.1 eV.", "Nearly all the compounds of Am from which the hull is built are copies of like elements' compounds, so a missing competing phase is likelier than usual.", "A partly filled 5f shell has several states in r²SCAN, and a calculation can end in one that is up to 0.1 eV per atom above the lowest, with another gap and another ranking of the magnetic orders. In our tests against measurement, r²SCAN bound trivalent americium too weakly, by about 0.8 eV for each Am atom, and tetravalent by 0.4. So it can make americium divalent where it really isn't.", "The moments on americium are the spins alone, without the orbital moment. In trivalent americium, the usual kind, the orbital moment cancels the spin, so americium may really have no moment.", "Without a U, r²SCAN can turn an insulating oxide or halide with moments into a metal.", "The magnetic orders were compared without spin–orbit coupling, which is strong on Os, and can change which is lowest.", "r²SCAN can give a metal moments that are too large, or that the real one lacks, and can choose the wrong order."], "caution": "Some of these results are doubtful; see the notes after them.", "values": {"magnetic_order": "ferrimagnetic", "kind_of_order_is_decided_in_this_method": false, "net_moment_μB_per_formula_unit": 3.0, "magnetisation_T": 0.25, "site_moments_μB": {"Am": 5.11, "Os": -1.29, "O1": -0.11, "O2": -0.12, "O3": -0.11}, "spin_polarisation_at_fermi_level_percent": 100, "whole_band_gap_of_the_insulating_spin_eV": 3.1, "with_spin_orbit": {"sizes_of_spin_moments_μB": {"Am": 4.86, "Os": 1.19}, "net_spin_moment_μB_per_formula_unit": 2.94}, "without_it_on_the_same_k_points": {"sizes_of_spin_moments_μB": {"Am": 5.11, "Os": 1.29}, "net_spin_moment_μB_per_formula_unit": 3.0}, "list_of_orders": [{"order": "the ground state's order (spins opposed in all of the Am–Os pairs at 4.11 Å, all at 4.16 Å and none of the Am–Am pairs at 5.83 Å)", "energy_meV_per_magnetic_atom": 0}, {"order": "spins opposed in half of the Am–Os pairs at 4.11 Å, all at 4.16 Å and none of the Am–Am pairs at 5.83 Å", "energy_meV_per_magnetic_atom": 4.2}, {"order": "spins opposed in none of the Am–Os pairs at 4.11 Å, all at 4.16 Å and none of the Am–Am pairs at 5.83 Å", "energy_meV_per_magnetic_atom": 7.4}]}, "structure": {"cell": {"a": 5.832, "b": 5.923, "c": 10.005, "beta": 124.72}, "sites": [["Sr", "4e", 0.2627, 0.0411, 0.7512], ["Am", "2a", 0, 0, 0], ["Os", "2d", 0.5, 0, 0.5], ["O", "4e", 0.1853, 0.0265, 0.2674], ["O", "4e", 0.2734, 0.6944, 0.0422], ["O", "4e", 0.3564, 0.2295, 0.0475]], "relaxed_in": "r²SCAN", "starting_structure": "a guess, made by putting other elements into another crystal's structure, with its cell estimated from like compounds, by learned potentials and a fit to DFT's volumes"}, "ground_state": {"method": "r²SCAN", "program": "dft", "energy_above_hull_meV_per_atom": 4}, "notes_on_the_results": {"notes": ["By their coarse meshes of k-points, the list's energies can be several meV off.", "The magnetic order is undecided, since the lowest states are too close to rank with confidence. One of them has opposed spins and no net moment, and the values are for another. Spins are opposed in all of the Am–Os pairs at 4.11 Å and in all at 4.16 Å. The pairs that O bridges at over 140° are Am–O–Os at 4.11 Å (152°) and 4.16 Å (152 to 155°), all opposed.", "This is the lowest state found from 20 collinear starts. The list's distances and energies, per Am or Os atom, are from rougher runs with fewer k-points, on the structure relaxed from parallel spins. Some spins of a parallel start turned over by themselves, so there is no relaxed parallel state to compare with. The gap depends on the order: in r²SCAN and on the same k-points, another state, with opposed spins and no net moment, has a gap of 0.25 eV. The list leaves out further states, from +32 up.", "It is a half-metal, with its gap in the minority spin. r²SCAN puts the filled 5f levels of americium too high and the empty ones too low, which can close a gap, and then makes its magnetic order and spin polarisation unreliable.", "Spin–orbit coupling takes the ground state's density of states at the Fermi level from 0.03 to 0.18 per eV per atom."]}}